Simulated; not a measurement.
{"formula": "Tb(CH3ON)2(HCO2)3", "space_group": "C2", "property": "refractive index and optical absorption", "method": {"name": "r²SCAN by independent particles, moved to HSE06's gap, without excitons, local fields, phonons or spin–orbit coupling", "program": "our DFT code", "known_error": "We have no test with 4f electrons held in the core, and in our tests on 54 other crystals with direct gaps over 1.2 eV, it missed the refractive index measured below the gap by 3% on average."}, "notes": ["The 4f electrons of Tb are held in the core, so every transition from or to them is missing, and the real crystal can absorb light below these onsets.", "The onsets share the error of HSE06's gap. In our tests on 19 crystals other than halides to which it gave over 6 eV, HSE06 missed the measured gap, mostly an edge of absorption, by 0.65 eV on average, and was usually too narrow.", "Coordinates of k are in the reciprocal axes of the conventional cell.", "The remaining notes are on the crystal's structure and ground state.", "Another structure of this formula may hold other molecules, as an isomer does, and then isn't a form of the same compound.", "Tb is calculated as trivalent, with its 4f electrons held in the core, so their moment and levels are left out. Its PAW file is pslibrary's, regenerated with an added f projector that was set by agreement with VASP.", "Tb's filled 4f level can really lie above the anions' bands, and narrow the gap greatly.", "The gap in r²SCAN is usually too narrow, unless a real 4f level lies inside it."], "caution": "The crystal's structure or ground state is in some doubt; see the notes after the results.", "values": {"refractive_index_at_long_wavelengths": 1.6, "electronic_permittivity": 2.57, "refractive_index_at_589_nm": 1.62, "refractive_index_at_589_nm_by_polarisation": {"at 24° from a": 1.59, "at 43° from c": 1.63, "along b": 1.63}, "birefringence_at_long_wavelengths": 0.04, "birefringence_at_589_nm": 0.042, "abbe_number": 51, "onset_of_direct_absorption_at_1_per_μm_eV": 6.51, "onset_above_band_gap_eV": 0.05, "onset_of_direct_absorption_at_10_per_μm_eV": 6.8, "direct_absorption_at_589_nm_per_μm": 0, "efficiency_of_an_ideal_solar_cell_0.5_μm_thick_by_direct_absorption_percent": 0.0}, "structure": {"cell": {"a": 11.339, "b": 7.078, "c": 6.542, "beta": 109}, "sites": [["N", "4c", 0.1506, 0, 0.9709], ["H", "2a", 0, 0.3987, 0], ["H", "4c", 0.0128, 0.0217, 0.6829], ["H", "4c", 0.1245, 0.8637, 0.9758], ["H", "4c", 0.1883, 0.8549, 0.393], ["H", "4c", 0.2184, 0.0591, 0.0978], ["Tb", "2b", 0, 0.4824, 0.5], ["C", "2a", 0, 0.553, 0], ["C", "4c", 0.089, 0.0992, 0.7998], ["C", "4c", 0.2395, 0.7813, 0.5446], ["O", "4c", 0.004, 0.6366, 0.8321], ["O", "4c", 0.1123, 0.2663, 0.7673], ["O", "4c", 0.1469, 0.3131, 0.3706], ["O", "4c", 0.177, 0.67, 0.6205]], "relaxed_in": "r²SCAN", "starting_structure": "a measured one from the Crystallography Open Database"}, "ground_state": {"method": "r²SCAN", "program": "our DFT code", "energy_above_hull_meV_per_atom": 122, "magnetic_order_without_4f_moments": "none"}, "notes_on_the_results": {"notes": ["Every transition is moved up by 1.28 eV, which makes the least direct gap 6.51 eV, as in HSE06. The band gap in HSE06 is 6.46 eV, and without phonons nothing is absorbed between the two.", "The transition across r²SCAN's least direct gap, at a point near k = (0, 0.59, 0.5), is weak: its Kane energy 2|p|²/m is 0.11 eV, as a mean over polarisations. The first transition at that point whose mean Kane energy is 1 eV or more lies 1.40 eV higher.", "Some polarisation reaches 1 per μm at 6.51 eV, and at 6.61 eV all of them do, a spread of 0.10 eV. The first polarisation lies nearly perpendicular to the ab plane and the last at 7° from a, 80° apart.", "Up to 14 eV, the mean ε₂, smoothed by 0.1 eV, has peaks of 3.2 at 8.0 eV and 2.6 at 11.0 eV.", "The remaining notes are on the crystal's structure and ground state.", "Another structure of this formula, a measured one (COD 1562662) in space group C222_1, lies 6 meV per atom below the crystal."]}, "run_times": {"this_property": ["Our DFT code, HSE06 single point with band energies (25 atoms, 3×3×3 k-mesh, bands at 7 k-points): 95 s on 16 vCPUs (AMD EPYC).", "Our DFT code, r²SCAN single point with independent-particle optics (25 atoms, 75 k-points, 115 bands, k·p interpolation between the k-points): 67 s on 4 vCPUs (AMD EPYC).", "Our DFT code, r²SCAN single point with independent-particle optics (25 atoms, 75 k-points, 1 k-point for the optics, 47 empty bands): 33 s on 4 vCPUs (AMD EPYC).", "Together these used 32 vCPU-minutes."]}}